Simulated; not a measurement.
{"formula": "InSb", "space_group": "P6_3mc", "property": "spontaneous polarisation and its reversal", "method": {"name": "r²SCAN+rVV10, with a search for a non-polar structure from which the Berry phase could be followed, at 0 K", "program": "The DFT code, with our own scripts for that search", "known_error": "The error of these figures isn't known, since our tests against measurement counted no such run."}, "notes": ["The values leave out spin–orbit coupling.", "The remaining notes are on the crystal's structure and ground state.", "A real form can lie above another if it is made at high pressure or temperature. DFT can also misrank two forms, as r²SCAN puts rutile above anatase, and hcp Co above bcc.", "With spin–orbit coupling a gap in r²SCAN+rVV10 is usually too narrow, so it needn't be nearer the real one than the gap without."], "caution": "The crystal's structure or ground state is in some doubt; see the notes after the results.", "structure": {"cell": {"a": 4.598, "c": 7.575}, "sites": [["In", "2b", "1/3", "2/3", 0], ["Sb", "2b", "1/3", "2/3", 0.3738]], "relaxed_in": "r²SCAN+rVV10", "starting_structure": "a calculated one from the Materials Project"}, "values": {"spontaneous_polarisation_μC_per_cm2": null, "switching_barrier_upper_bound_meV_per_atom": null, "polar_well_depth_upper_bound_meV_per_atom": null, "ideal_switching_field_upper_bound_MV_per_cm": null}, "ground_state": {"method": "r²SCAN+rVV10", "program": "dft", "energy_above_hull_meV_per_atom": 9, "magnetic_order": "none"}, "notes_on_the_results": {"notes": ["This run failed a check, so its figures are only in these notes, as calculated, and aren't given as values. In r²SCAN+rVV10 the crystal's own gap is only 0.13 eV, which is too small for us to rely on a Berry phase.", "No polarisation or barrier is given. The reference is a non-polar structure halfway to the reversed crystal, but it has no gap, or nearly none, in r²SCAN+rVV10 (whose gaps are usually too narrow). Routes that move the atoms far, as a large turn of a group does, or that shear the cell much, as sliding layers do, aren't tried.", "Relaxed with its symmetry held, the reference has space group P6_3/mmc, and came out 245 meV per atom above the crystal.", "With its own axes and origin, it has a = 5.005 Å and c = 6.168 Å, with In at 2c (1/3, 2/3, 0.25) and Sb at 2d (1/3, 2/3, 0.75).", "The remaining notes are on the crystal's structure and ground state.", "The crystal lies 9 meV per atom above another structure of this formula, a measured one (COD 1538815) in space group F-43m.", "In r²SCAN+rVV10, a gap as narrow as this crystal's is often half the real one, or less."]}, "run_times": {"this_property": ["r²SCAN+rVV10 relaxation, 2 runs (4 atoms): 24 s (384 k-points, 5 steps) and 54 s (196 k-points, 12 steps) on 4 vCPUs (Intel Xeon).", "r²SCAN+rVV10 relaxation (4 atoms, 1,859 k-points, 6 steps): 28 s on 16 vCPUs (Intel Xeon).", "Together these used 13 vCPU-minutes."]}}